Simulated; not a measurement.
{"series": "Core levels of the products of the adsorption of the hydrogen halides on zinc-blende ZnS(110), with one H₂S for each top Zn, a third of them split into SH and H", "what_changes": "the halogen", "about": "These values are gathered from the members' own records, and the series may have further members that aren't given here. A pair of members is compared in the methods that have both. The methods disagree on it if two put it in opposite orders, each by more than any stated margin, and it's otherwise too close to tell if one is within that margin. Signs are counted likewise. A percentage is null where the mean size is within the margin. Agreement between methods doesn't show that they're right.", "quantities": [{"quantity": "shift of the named atom's line from the free molecule's, in eV", "methods_and_checks": ["Plane-wave PAW DFT in VASP 6.6.1, as the difference of total energies with and without a core hole, corrected on a surface for the hole's periodic images. Each functional takes the same structure, which r²SCAN+rVV10 in our DFT code relaxed, mostly from a learned potential's proposal. Each element's binding energies are tied to one measured line, so the functionals' agreement on their size shows little, and it's their changes between members that test them. The runs have a frozen core, and on our test molecules r²SCAN's 2p shifts of Al, Si, P and S were on average 6 to 7% larger than all-electron PySCF's, by up to 0.6 eV, and some metals' were off by as large a share or more. A small shift whose initial- and final-state parts nearly cancel can be off by a larger one. A member with unlike atoms of an element gives the sort that its note names. Unless the quantity names an element, that atom can be of another element from one member to the next, as the one that binds comes first. Outside metals each face has its own zero, its vacuum level, so a change of binding energy between faces includes that of their potentials, and spectra wouldn't show it as it stands. Members can differ in their site and coverage, and their own records have the known errors."], "members": [{"member": "HCl", "note": "2p3/2 of Cl, bonded to Zn of the surface; counted from free HCl's Cl bonded to H; its sort is unchecked against measurements", "r²SCAN": -4.54, "HSE06": -4.59, "PBEsol": -4.48}, {"member": "HBr", "note": "3d5/2 of Br, bonded to Zn of the surface; counted from free HBr's Br bonded to H; its sort is unchecked against measurements", "r²SCAN": -4.09, "HSE06": -4.12, "PBEsol": -4.02}], "agreement": {"margin": 0.1, "all methods": {"on_each_member's_sign": {"agree": 2, "disagree": 0}, "on_each_pair's_order": {"agree": 1, "disagree": 0}}, "HSE06 against r²SCAN": {"on_each_member's_sign": {"agree": 2, "disagree": 0}, "on_each_pair's_order": {"agree": 1, "disagree": 0}, "mean_difference": -0.04, "mean_absolute_difference_as_percent_of_the_mean_size": 0.9, "mean_absolute_difference_in_changes_between_members_as_percent_of_their_mean_size": 4.4}, "PBEsol against r²SCAN": {"on_each_member's_sign": {"agree": 2, "disagree": 0}, "on_each_pair's_order": {"agree": 1, "disagree": 0}, "mean_difference": 0.065, "mean_absolute_difference_as_percent_of_the_mean_size": 1.5, "mean_absolute_difference_in_changes_between_members_as_percent_of_their_mean_size": 2.2}}}, {"quantity": "shift from the substrate's own line, of a surface atom that the species has changed, in eV", "methods_and_checks": ["Plane-wave PAW DFT in VASP 6.6.1, as the difference of total energies with and without a core hole, corrected on a surface for the hole's periodic images. Each functional takes the same structure, which r²SCAN+rVV10 in our DFT code relaxed, mostly from a learned potential's proposal. Each element's binding energies are tied to one measured line, so the functionals' agreement on their size shows little, and it's their changes between members that test them. The runs have a frozen core, and on our test molecules r²SCAN's 2p shifts of Al, Si, P and S were on average 6 to 7% larger than all-electron PySCF's, by up to 0.6 eV, and some metals' were off by as large a share or more. A small shift whose initial- and final-state parts nearly cancel can be off by a larger one. A member with unlike atoms of an element gives the sort that its note names. Unless the quantity names an element, that atom can be of another element from one member to the next, as the one that binds comes first. Outside metals each face has its own zero, its vacuum level, so a change of binding energy between faces includes that of their potentials, and spectra wouldn't show it as it stands. Members can differ in their site and coverage, and their own records have the known errors."], "members": [{"member": "HCl", "note": "2p3/2 of surface Zn bonded to 3 S, and to Cl of the species; its sort is unchecked against measurements", "r²SCAN": -0.21, "HSE06": -0.22, "PBEsol": -0.18}, {"member": "HBr", "note": "2p3/2 of surface Zn bonded to 3 S, and to Br of the species; its sort is unchecked against measurements", "r²SCAN": -0.14, "HSE06": -0.15, "PBEsol": -0.11}], "agreement": {"margin": 0.1, "all methods": {"on_each_member's_sign": {"agree": 2, "disagree": 0}, "on_each_pair's_order": {"agree": 0, "disagree": 0, "too_close_to_tell": 1}}, "HSE06 against r²SCAN": {"on_each_member's_sign": {"agree": 2, "disagree": 0}, "on_each_pair's_order": {"agree": 0, "disagree": 0, "too_close_to_tell": 1}, "mean_difference": -0.01, "mean_absolute_difference_as_percent_of_the_mean_size": 5.7, "mean_absolute_difference_in_changes_between_members_as_percent_of_their_mean_size": null}, "PBEsol against r²SCAN": {"on_each_member's_sign": {"agree": 2, "disagree": 0}, "on_each_pair's_order": {"agree": 0, "disagree": 0, "too_close_to_tell": 1}, "mean_difference": 0.03, "mean_absolute_difference_as_percent_of_the_mean_size": 17.1, "mean_absolute_difference_in_changes_between_members_as_percent_of_their_mean_size": null}}}]}